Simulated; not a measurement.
{"formula": "AgIn2PSe2", "space_group": "I-4m2", "property": "effective masses", "method": {"name": "r²SCAN+rVV10 without spin–orbit coupling or phonons, as the bare bands' conductivity masses, averaged over each edge's carriers at 300 K", "program": "The DFT code and BoltzTraP2 26.3.1"}, "notes": ["A carrier's mass is the harmonic mean over directions.", "The distance to the next band is the least at one k-point, among the states within 0.1 eV of the edge.", "A density-of-states mass gives the effective density of states at 300 K, and can lie under the conductivity mass where a band isn't parabolic.", "Spin–orbit coupling on its heavy atoms can change the masses markedly.", "Spin–orbit coupling splits a degenerate valence top, and can make the holes' density-of-states mass lighter.", "The remaining notes are on the crystal's structure and ground state.", "r²SCAN+rVV10 puts Cu's and Ag's filled d levels too high, so such a compound's gap is typically 0.6 to 1.1 eV too narrow, and can close."], "caution": "Some of these results are doubtful; see the notes after them.", "values": {"electron_mass_mₑ": 0.069, "electron_masses_by_direction_mₑ": {"in the ab plane": 0.062, "along c": 0.09}, "electron_density_of_states_mass_mₑ": 0.062, "effective_density_of_conduction_states_at_300_K_per_cm3": 3.9e+17, "conduction_bottom_at": "Γ", "distance_to_the_next_conduction_band_eV": 1.69, "hole_mass_mₑ": 0.65, "hole_masses_by_direction_mₑ": {"in the ab plane": 0.58, "along c": 0.86}, "hole_density_of_states_mass_mₑ": 1.5, "effective_density_of_valence_states_at_300_K_per_cm3": 4.5e+19, "valence_top_at": "Γ", "distance_to_the_next_valence_band_eV": 0.0}, "structure": {"cell": {"a": 4.181, "c": 18.456}, "sites": [["Ag", "2a", 0, 0, 0], ["In", "4e", 0, 0, 0.329], ["P", "2c", 0, 0.5, 0.25], ["Se", "4f", 0, 0.5, 0.5865]], "relaxed_in": "r²SCAN+rVV10", "starting_structure": "a calculated one, made by putting other elements into a structure from the Materials Project or the Crystallography Open Database and relaxing it with the learned potential PET-OMat"}, "ground_state": {"method": "r²SCAN+rVV10", "program": "dft", "energy_above_hull_meV_per_atom": 16, "magnetic_order": "none"}, "notes_on_the_results": {"notes": ["Two bands meet at the valence top.", "The gap of these bands, 0.33 eV, is well under HSE06's with spin–orbit coupling, 0.81, so a light band's mass is probably too light."], "on_the_method": {"known_error": "These bands' gap is far from HSE06's, which our tests don't cover, and a light band's mass can then be off by a factor of two or more."}}, "run_times": {"this_property": ["r²SCAN+rVV10 single point with band energies, 2 runs (6 atoms, 144 k-points): 18 s (bands at 48 k-points) and 40 s (bands at 147 k-points) on 4 vCPUs.", "r²SCAN+rVV10 single point with band energies, 4 runs (6 atoms, 144 k-points): from 13 s (bands at 249 k-points) to 19 s (bands at 151 k-points) on 16 vCPUs, summing to 58 s.", "BoltzTraP2, band interpolation and Boltzmann transport (6 atoms, 4 bands, 567 irreducible k-points): 18 s on 4 vCPUs (Intel Xeon).", "Together these used 21 vCPU-minutes."]}}